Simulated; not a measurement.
{"formula": "CaMg30NiO32", "space_group": "P4/mmm", "property": "refractive index and optical absorption", "method": {"name": "r²SCAN+U by independent particles, moved to HSE06's gap, without excitons, local fields, phonons or spin–orbit coupling", "program": "dft", "known_error": "We have no test on magnets, and in our tests on 54 other crystals with direct gaps over 1.2 eV, it missed the refractive index measured below the gap by 3% on average."}, "notes": ["In a magnet one shift for all transitions is crude, and those within an ion's own shell, which colour many such crystals, are missing.", "The onsets share the error of HSE06's gap. In our tests on 44 magnetic insulators of 3d metals, HSE06 missed the measured gap, mostly an edge of absorption, by 0.7 eV on average, and was usually too wide.", "The remaining notes are on the crystal's structure and ground state.", "In our tests on oxides of divalent Mn or Ni, the gap in r²SCAN with a U was mostly too narrow, by up to 1.8 eV.", "r²SCAN+U can choose the wrong magnetic order, or give one to a crystal that really has none."], "caution": "The crystal's structure or ground state is in some doubt; see the notes after the results.", "values": {"refractive_index_at_long_wavelengths": 1.69, "electronic_permittivity": 2.86, "refractive_index_at_589_nm": 1.71, "birefringence_at_long_wavelengths": 0.0, "birefringence_at_589_nm": 0.0, "abbe_number": 67, "onset_of_direct_absorption_at_1_per_μm_eV": 6.12, "onset_above_band_gap_eV": 0.48, "onset_of_direct_absorption_at_10_per_μm_eV": 7.01, "direct_absorption_at_589_nm_per_μm": 0, "efficiency_of_an_ideal_solar_cell_0.5_μm_thick_by_direct_absorption_percent": 0.0}, "structure": {"cell": {"a": 8.453, "c": 8.453}, "sites": [["Ca", "1a", 0, 0, 0], ["Mg", "1b", 0, 0, 0.5], ["Mg", "1d", 0.5, 0.5, 0.5], ["Mg", "2e", 0, 0.5, 0.5], ["Mg", "2f", 0, 0.5, 0], ["Mg", "4j", 0.2536, 0.2536, 0], ["Mg", "4k", 0.2504, 0.2504, 0.5], ["Mg", "8s", 0.2531, 0, 0.2529], ["Mg", "8t", 0.2509, 0.5, 0.2498], ["Ni", "1c", 0.5, 0.5, 0], ["O", "2g", 0, 0, 0.2626], ["O", "2h", 0.5, 0.5, 0.2516], ["O", "4i", 0, 0.5, 0.252], ["O", "4l", 0.2628, 0, 0], ["O", "4m", 0.2522, 0, 0.5], ["O", "4n", 0.251, 0.5, 0], ["O", "4o", 0.2508, 0.5, 0.5], ["O", "8r", 0.2502, 0.2502, 0.2497]], "relaxed_in": "r²SCAN+U (U = 2.4 eV on Ni)", "starting_structure": "a calculated one from the Materials Project"}, "ground_state": {"method": "r²SCAN+U", "program": "dft", "energy_above_hull_meV_per_atom": 17, "magnetic_order": "ferromagnetic", "kind_of_order_is_decided_in_this_method": false}, "notes_on_the_results": {"notes": ["Every transition is moved up by 1.25 eV, which makes the least direct gap 6.04 eV, as in HSE06. The band gap in HSE06 is 5.63 eV, and without phonons nothing is absorbed between the two. The calculated cell is nearly 32 copies of a smaller one, whose bands it folds together, so the least direct gap here may be an indirect gap of that smaller cell.", "The transition across r²SCAN+U's least direct gap, at Γ in this cell's folded zone, is weak: its Kane energy 2|p|²/m is 0.14 eV, as a mean over polarisations (0.02 across c and 0.38 along c). That is summed over the 3 transitions within about 0.03 eV of the lowest. The first transition at that point whose mean Kane energy is 1 eV or more lies 0.77 eV higher.", "Some polarisation reaches 1 per μm at 6.06 eV, and at 6.14 eV all of them do, a spread of 0.08 eV. By axis, it is first reached at 6.14 eV across c and 6.06 eV along c. In between, the strongest absorption falls back to 1.3 per μm, at 6.14 eV.", "Up to 13 eV, the mean ε₂, smoothed by 0.1 eV, has a peak of 3.4 at 10.8 eV.", "The remaining notes are on the crystal's structure and ground state.", "The magnetic order is undecided, since the lowest states are too close to rank with confidence. The spins lie 8.5 Å or more apart and hardly couple, so they would be paramagnetic at all but the lowest temperatures.", "The gap depends on the order: in r²SCAN+U and on the same k-points, another state, with opposed spins and no net moment, has a gap that is 0.06 eV wider."]}, "run_times": {"this_property": ["HSE06 single point with band energies (64 atoms, 8 k-points, bands at 3 k-points, spin-polarised): 59 s on 32 vCPUs (Intel Xeon).", "r²SCAN+U single point with independent-particle optics (64 atoms, 128 k-points, 421 bands, k·p interpolation between the k-points, spin-polarised): 7.0 min on 16 vCPUs (Intel Xeon).", "r²SCAN+U single point with independent-particle optics (64 atoms, 128 k-points, 1 k-point for the optics, 112 empty bands, spin-polarised): 4.0 min on 16 vCPUs (Intel Xeon).", "Together these used 3.4 vCPU-hours."]}}